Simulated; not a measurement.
{"formula": "ZrCl4", "space_group": "P2/c", "property": "relaxed structure and ground state", "method": {"name": "r²SCAN+D4", "program": "dft", "in_general": "The crystal is relaxed with density functional theory in a plane-wave PAW code, using r²SCAN+D4, with spin. That is r²SCAN, a meta-GGA functional, with the D4 correction for dispersion forces. DFT starts from a learned potential's guess (PET-MAD or PET-OMat) where that lies near the starting structure, and from the starting structure too where the guess goes far. A few collinear magnetic orders are tried wherever a moment survives, and the relaxation keeps the starting symmetry unless such an order lowers it. All this is at 0 K, for perfectly ordered crystals, without zero-point energy, spin–orbit coupling or a Hubbard U. D4 adds an attraction between pairs of atoms, whose strength goes by their elements, their numbers of neighbours and their estimated charges, and a term for triples. For many elements the pairs' strength can change abruptly with the number of neighbours, which put steps of up to 40 meV per atom in the energies of their measured crystals as we scaled the cells. Such steps turned up with Be, Na, Mg, K, Ca, Cr, Mn, Fe, Co, Ni, Rb, Sr, Tc, Ru, Pd, In, Sn, Cs, Ba, Eu, Re, Os, Tl and Pb, though seldom with some of them. Smaller ones, of up to about 7 meV per atom, also turned up with some of the other elements, most often Mo and W.", "caveats": ["A structure of 1931 has it as cubic. This is the accepted monoclinic one, with chains of octahedra."]}, "structure": {"cell": {"a": 6.366, "b": 7.477, "c": 6.278, "beta": 108.9}, "sites": [["Zr", "2e", 0, 0.1696, 0.25], ["Cl", "4g", 0.2269, 0.1062, 0.9994], ["Cl", "4g", 0.2557, 0.3664, 0.481]], "relaxed_in": "r²SCAN+D4", "starting_structure": "a measured one from the Crystallography Open Database", "before_relaxation": {"space_group": "P2/c", "cell": {"a": 6.361, "b": 7.407, "c": 6.256, "beta": 109.3}, "sites": [["Zr", "2e", 0, 0.1641, 0.25], ["Cl", "4g", 0.2263, 0.1076, 0.9978], ["Cl", "4g", 0.2552, 0.3629, 0.4795]]}}, "values": {"volume_Å3_per_atom": 28.27, "density_g_per_cm3": 2.74, "formation_energy_eV_per_atom": -2.164, "band_gap_eV": 4.05, "least_direct_gap_eV": 4.08, "magnetic_order": "none"}, "measured": ["Measured at an unlisted temperature: a = 6.361 Å, b = 7.407 Å, c = 6.256 Å and β = 109.30° (Krebs, Zeitschrift für anorganische und allgemeine Chemie 378, 263, 1970; COD 1537550). The relaxed volume is 1.6% larger. In the measured cell, the relaxed fractional coordinates put every atom within 0.05 Å of its measured place."], "notes_on_the_results": {"notes": ["Relaxed ZrCl₄: space group P2/c, 10 atoms in the primitive cell, 28.27 Å³ per atom, 2.74 g/cm³", "Neighbours: Zr has 6 Cl (2 at 2.32, 2 at 2.50 and 2 at 2.71 Å) [ZrCl₆ octahedron, uneven bonds, angles 78 to 101°]. Cl1 has 2 Zr at 2.50 and 2.71 Å (102° apart). Cl2 has 1 Zr at 2.32 Å.", "The strongest bonds, judged by their lengths, form chains, and the shortest contact between those is Cl–Cl at 3.64 Å.", "Formation energy: −2.164 eV per atom, from ω-Zr (space group P6/mmm; r²SCAN+D4 puts this form 13 meV per atom lower than hcp Zr) and Cl₂ molecules.", "Magnetism: no moments survive from a start with parallel spins.", "Band gap (r²SCAN+D4): 4.05 eV, indirect, from Γ to the zone-boundary point k = (0.5, 0.5, 0). The least direct gap is 4.08 eV, at Γ. Here k is in the reciprocal axes of the conventional cell."]}, "run_times": {"this_calculation": ["r²SCAN+D4 single point (10 atoms, 36 k-points, spin-polarised): 7 s on 4 vCPUs (AMD EPYC).", "r²SCAN+D4 relaxation (10 atoms, 36 k-points, 10 steps): 18 s on 4 vCPUs (AMD EPYC).", "r²SCAN+D4 relaxation (10 atoms, 144 k-points, 2 steps): 9 s on 16 vCPUs (AMD EPYC).", "r²SCAN+D4 single point with band energies (10 atoms, 36 k-points, bands at 86 k-points): 10 s on 16 vCPUs (AMD EPYC).", "r²SCAN+D4 single point with band energies (10 atoms, 36 k-points, bands at 26 k-points): 7 s on 4 vCPUs (AMD EPYC).", "Together these used 7.2 vCPU-minutes."]}}